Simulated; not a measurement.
{"formula": "Ca5As4", "space_group": "Cmce", "property": "phonon spectrum", "method": {"name": "harmonic phonons by finite displacements in r²SCAN+rVV10", "program": "The DFT code for the forces and phonopy 4.13 for the interpolation, with our own scripts for the force constants and sums", "known_error": "In our tests of r²SCAN on insulators without moments, the highest optical frequency at Γ, without any longitudinal shift, was typically 1.3% from the measured one (91 crystals) and the entropy at 298 K 1.2% (62), with nine in ten within about 6 and 4%, but one soft polar mode was 30% too low."}, "notes": ["The force constants are from frozen waves at 6 distinct wavevectors, on a superlattice that is at least 15 Å across.", "The LO–TO splitting is from Born charges and ε∞ found by perturbation theory with r²SCAN.", "The sums over the modes are given whether or not the crystal survives to each temperature, and leave out anharmonicity and thermal expansion.", "An instability between the calculated wavevectors could be missed, as could a weak one to a uniform strain.", "The Debye temperature is that of a Debye spectrum with the same mean frequency, and can lie far from the usual one, which rests on the sound waves.", "The dispersion's lines are in the reciprocal axes of the conventional cell, and run from Γ up to the wave that doubles the primitive cell. A point with * is interpolated, which is least sure for the lowest branches, and can make a real mode imaginary. At ζ = 0 the longitudinal modes have their shift for that direction.", "Wavevectors q are in the reciprocal axes of the conventional cell."], "caution": "The crystal's structure or ground state is in some doubt; see the notes after the results.", "structure": {"cell": {"a": 15.214, "b": 7.676, "c": 7.705}, "sites": [["Ca", "4a", 0, 0, 0], ["Ca", "16g", 0.1469, 0.1686, 0.3364], ["As", "8d", 0.1971, 0, 0], ["As", "8f", 0, 0.1155, 0.6155]], "relaxed_in": "r²SCAN+rVV10", "starting_structure": "a calculated one from the Open Quantum Materials Database"}, "values": {"has_imaginary_modes": false, "highest_frequency_cm-1": 251, "optical_frequencies_at_gamma_cm-1": [62, 66, 86, 94, 97, 99, 102, 105, 114, 117, 120, 123, 123, 124, 124, 127, 129, 129, 130, 130, 147, 147, 157, 158, 161, 164, 165, 168, 169, 171, 173, 177, 178, 179, 185, 189, 194, 197, 199, 202, 205, 208, 211, 214, 223, 228, 229, 230, 235, 237, 248], "frequencies_at_zone_boundary_cm-1": {"q = (1, 0, 0)": [24, 61, 68, 68, 70, 78, 93, 94, 97, 98, 102, 106, 108, 118, 121, 122, 123, 123, 128, 130, 134, 134, 141, 145, 149, 153, 157, 158, 159, 160, 164, 165, 170, 171, 175, 178, 181, 186, 190, 195, 200, 203, 211, 215, 216, 217, 226, 228, 231, 232, 236, 236, 239, 245], "q = (0, 0, 1/2)": [49, 49, 63, 63, 84, 84, 86, 86, 98, 98, 106, 106, 113, 113, 126, 126, 128, 128, 129, 129, 132, 132, 138, 138, 141, 141, 152, 152, 165, 165, 175, 175, 178, 178, 179, 179, 188, 188, 192, 192, 193, 193, 209, 209, 210, 210, 231, 231, 231, 231, 237, 237, 240, 240], "q = (1/2, 1/2, 0)": [55, 55, 72, 72, 86, 86, 89, 89, 104, 104, 108, 108, 109, 109, 117, 117, 123, 123, 129, 129, 135, 135, 137, 137, 146, 146, 151, 151, 159, 159, 173, 173, 175, 175, 176, 176, 184, 184, 196, 196, 197, 197, 209, 209, 212, 212, 223, 223, 231, 231, 238, 238, 247, 247], "q = (1, 0, 1/2)": [71, 71, 76, 76, 83, 83, 89, 89, 92, 92, 106, 106, 111, 111, 112, 112, 124, 124, 129, 129, 137, 137, 145, 145, 151, 151, 153, 153, 157, 157, 162, 162, 164, 164, 185, 185, 186, 186, 197, 197, 197, 197, 207, 207, 214, 214, 223, 223, 231, 231, 239, 239, 245, 245], "q = (1/2, 1/2, 1/2)": [72, 72, 77, 77, 86, 86, 89, 89, 101, 101, 106, 106, 107, 107, 110, 110, 115, 115, 116, 116, 143, 143, 145, 145, 150, 150, 152, 152, 162, 162, 165, 165, 171, 171, 181, 181, 184, 184, 195, 195, 199, 199, 207, 207, 216, 216, 224, 224, 232, 232, 235, 235, 250, 250]}, "dispersion_cm-1": {"(ζ, 0, 0)": {"ζ = 0": [0, 0, 0, 62, 66, 86, 94, 97, 99, 102, 105, 114, 117, 120, 123, 123, 124, 125, 127, 129, 129, 130, 130, 147, 147, 159, 161, 161, 164, 165, 168, 169, 171, 173, 177, 178, 185, 189, 194, 197, 199, 202, 205, 208, 211, 214, 223, 228, 229, 230, 235, 237, 241, 248], "ζ = 1/2*": [22, 35, 56, 60, 69, 83, 84, 93, 101, 104, 106, 106, 116, 119, 120, 121, 124, 126, 128, 129, 132, 133, 139, 142, 146, 155, 159, 161, 162, 164, 165, 168, 169, 172, 177, 179, 183, 186, 189, 198, 201, 204, 206, 214, 215, 216, 224, 226, 228, 230, 235, 237, 239, 250], "ζ = 1": [24, 61, 68, 68, 70, 78, 93, 94, 97, 98, 102, 106, 108, 118, 121, 122, 123, 123, 128, 130, 134, 134, 141, 145, 149, 153, 157, 158, 159, 160, 164, 165, 170, 171, 175, 178, 181, 186, 190, 195, 200, 203, 211, 215, 216, 217, 226, 228, 231, 232, 236, 236, 239, 245]}, "(0, ζ, 0)": {"ζ = 0": [0, 0, 0, 62, 66, 90, 94, 97, 99, 102, 105, 114, 117, 120, 123, 123, 124, 124, 127, 129, 129, 130, 131, 147, 147, 157, 159, 161, 164, 165, 168, 169, 171, 173, 177, 178, 179, 189, 194, 197, 199, 202, 205, 207, 211, 214, 223, 225, 228, 229, 235, 237, 247, 248], "ζ = 1/2*": [48, 49, 79, 80, 82, 89, 92, 94, 96, 100, 104, 105, 107, 112, 117, 119, 119, 129, 130, 130, 132, 132, 138, 142, 144, 145, 147, 159, 160, 163, 163, 167, 175, 178, 179, 179, 185, 186, 187, 194, 196, 205, 206, 210, 213, 215, 220, 225, 228, 235, 238, 239, 241, 249], "ζ = 1": [24, 61, 68, 68, 70, 78, 93, 94, 97, 98, 102, 106, 108, 118, 121, 122, 123, 123, 128, 130, 134, 134, 141, 145, 149, 153, 157, 158, 159, 160, 164, 165, 170, 171, 175, 178, 181, 186, 190, 195, 200, 203, 211, 215, 216, 217, 226, 228, 231, 232, 236, 236, 239, 245]}, "(0, 0, ζ)": {"ζ = 0": [0, 0, 0, 66, 69, 86, 94, 97, 99, 102, 105, 114, 117, 120, 123, 124, 124, 124, 127, 129, 129, 130, 130, 147, 147, 157, 159, 161, 164, 165, 168, 170, 171, 173, 178, 179, 185, 189, 194, 197, 199, 202, 205, 208, 211, 214, 220, 228, 229, 230, 235, 237, 237, 248], "ζ = 1/4*": [27, 35, 55, 64, 68, 85, 92, 93, 96, 98, 107, 108, 116, 119, 121, 124, 126, 127, 129, 131, 131, 132, 134, 140, 149, 149, 156, 157, 163, 164, 167, 171, 172, 177, 181, 182, 186, 188, 190, 193, 200, 201, 208, 208, 210, 211, 219, 229, 233, 233, 236, 238, 239, 243], "ζ = 1/2": [49, 49, 63, 63, 84, 84, 86, 86, 98, 98, 106, 106, 113, 113, 126, 126, 128, 128, 129, 129, 132, 132, 138, 138, 141, 141, 152, 152, 165, 165, 175, 175, 178, 178, 179, 179, 188, 188, 192, 192, 193, 193, 209, 209, 210, 210, 231, 231, 231, 231, 237, 237, 240, 240]}}, "density_of_states": {"bin_width_cm-1": 20, "percent_of_modes": [0, 1, 2, 5, 9, 13, 11, 12, 12, 12, 9, 11, 4]}, "mean_frequency_cm-1": 155, "mean_frequency_by_element_cm-1": {"Ca": 171, "As": 134}, "debye_temperature_of_the_mean_frequency_K": 297, "widest_gap_cm-1": 0, "zero_point_energy_meV_per_atom": 28.8, "vibrational_free_energy_meV_per_atom": {"50 K": 28, "100 K": 24, "200 K": 5, "298 K": -26, "600 K": -164, "1000 K": -406}, "vibrational_entropy_J_per_K_mol_atoms": {"50 K": 3.2, "100 K": 11.6, "200 K": 25.4, "298 K": 34.6, "600 K": 51.6, "1000 K": 64.2}, "isochoric_heat_capacity_J_per_K_mol_atoms": {"50 K": 7.4, "100 K": 16.7, "200 K": 22.3, "298 K": 23.7, "600 K": 24.6, "1000 K": 24.8}, "isochoric_specific_heat_at_298_K_J_per_g_K": 0.427, "mean_on_site_force_constant_N_per_m": {"Ca": 75, "As": 91}, "rms_displacement_along_one_axis_at_298_K_Å": {"Ca": 0.101, "As": 0.096}, "rms_displacement_along_one_axis_at_0_K_Å": {"Ca": 0.053, "As": 0.044}, "rms_displacement_by_axis_at_298_K_Å": {"Ca": {"a": 0.097, "b": 0.106, "c": 0.101}, "As": {"a": 0.096, "b": 0.096, "c": 0.097}}}, "ground_state": {"method": "r²SCAN+rVV10", "program": "dft", "energy_above_hull_meV_per_atom": 0, "magnetic_order": "none"}, "notes_on_the_results": {"notes": ["The optical frequencies at Γ are without the shift of the longitudinal modes, which takes none above the highest.", "The zone's boundary is listed only where a wave doubles the cell. The softest mode there has 51% of its kinetic energy on As and 49% on Ca. Ca moves furthest.", "The spectrum has no gap wider than 6 cm⁻¹.", "The remaining notes are on the crystal's structure and ground state.", "In r²SCAN+rVV10, a gap as narrow as this crystal's is often half the real one, or less."]}, "run_times": {"this_property": ["r²SCAN+rVV10 single point, 73 runs: from 26 s (18 atoms, 128 k-points) to 4.0 min (36 atoms, 64 k-points) on 16 vCPUs, summing to 82 min.", "r²SCAN DFPT permittivity and Born charges with their ground state (18 atoms, 48 k-points, further k-points of its own for the field's response): 4.7 min on 16 vCPUs (Intel Xeon).", "phonopy, phonon spectrum and thermal properties from given force constants (18 atoms): 3 s on 4 vCPUs (AMD EPYC).", "phonopy, phonon density of states from given force constants (18 atoms): 2 s on 4 vCPUs (AMD EPYC).", "phonopy, phonon dispersion from given force constants (18 atoms): 2 s on 4 vCPUs (AMD EPYC).", "Together these used 23 vCPU-hours."]}}